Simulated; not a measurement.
{"formula": "Bi2MgTe4", "space_group": "R-3m", "property": "lattice thermal conductivity", "of": {"temperature_K": 600}, "method": {"name": "the phonons' Boltzmann equation with three-phonon, four-phonon and isotope scattering, and wave-like tunnelling between branches, on forces from r²SCAN+rVV10", "program": "The DFT code, phono3py 4.13 and FourPhonon 1.3, with our own scripts for the force constants", "known_error": "In our tests near 300 K, some in PBEsol, crystals that were too anharmonic for this method or had imaginary modes came out at 0.3 to 4 times the measured value."}, "notes": ["The crystal is taken as perfectly ordered, and any mixing of its elements on one kind of site, as in a solid solution, would usually lower the conductivity, and greatly if their masses differ widely.", "An element's sites are numbered in the order in which the structure lists them.", "Wavevectors q are in the reciprocal axes of the conventional cell.", "The vibrations are calculated without spin–orbit coupling, which can shift them with such heavy atoms.", "The remaining notes are on the crystal's structure and ground state.", "The ground state's two gaps alone don't show whether spin–orbit coupling has inverted the bands.", "Without spin–orbit coupling, the gap in r²SCAN+rVV10 of a compound of Pb, Bi or Po can be far wider than the real one, as it is in PbTe and Bi₂Te₃.", "With spin–orbit coupling a gap in r²SCAN+rVV10 is usually too narrow, unless the bands are inverted, so it needn't be nearer the real one than the gap without."], "caution": "Some of these results are doubtful; see the notes after them.", "values": {"conductivity_W_per_m_K": null}, "structure": {"cell": {"a": 4.347, "c": 41.814}, "sites": [["Bi", "6c", 0, 0, 0.4224], ["Mg", "3a", 0, 0, 0], ["Te", "6c", 0, 0, 0.1301], ["Te", "6c", 0, 0, 0.2947]], "relaxed_in": "r²SCAN+rVV10", "starting_structure": "a calculated one, made by putting other elements into a structure from the Materials Project or the Crystallography Open Database and relaxing it with the learned potential PET-OMat"}, "ground_state": {"method": "r²SCAN+rVV10", "program": "dft", "energy_above_hull_meV_per_atom": 9, "magnetic_order": "none"}, "notes_on_the_results": {"notes": ["The conductivity isn't settled, since in displacements as large as thermal motion's at 600 K the cubic forces are 30.2% of the harmonic ones, and we trust force constants of the lattice at rest only up to 30%. The fitted force constants give no imaginary phonon.", "Its phonons' widths are on average 8.9% of their frequencies, where we trust this perturbation theory only up to 8%. The solution itself came to 0.74 W/(m K), as a mean over directions. That and the figures below may be far off, and count as no values. In our tests, crystals that were too anharmonic mostly came out at 0.4 to 0.9 times their measured conductivities, but CuI at 4 times. The force constants were fitted to the forces in 114 randomly displaced supercells, with Born charges found by perturbation theory with r²SCAN.", "By direction, the solution came to 0.93 W/(m K) in the plane of a and b, and 0.37 along c. The lowest isn't settled, since much of it is tunnelling between modes, which this method overestimates across weakly bound layers or chains.", "The heat capacity is 1.26 MJ/(m³ K). In displacements as large as classical thermal motion's, the cubic forces are 30% of the harmonic ones. The strongest bonds set that figure, which says little of a loosely held atom. Over all the modes, most of which carry little heat, the phonons' widths are on average 8.9% of their frequencies. Four-phonon collisions make 16% of the scattering of those that carry the heat.", "Half of the heat is carried by phonons below 31 cm⁻¹, and nine tenths below 75, in a spectrum that reaches 236. Half is carried by free paths of over 8.6 nm, in modes that hold 1.9% of the heat capacity. Half is carried by phonons that are faster than 1.3 km/s, and half by those that live longer than 6.5 ps. These medians follow whichever modes still carry the heat, so more scattering can raise them.", "By frequency, in steps of 20 cm⁻¹ from zero, the shares of the heat are 24, 38, 24, 5, 3 and 3%, with 3% above 120. By branch, counted from the lowest at each wavevector, the first 6 carry 26, 18, 23, 7, 7 and 6%, and the other 15 together 12%.", "These are the 8 modes with the largest shares of the heat on this mesh of 1,521 wavevectors, each with its number of equivalent wavevectors, its frequency, speed and lifetime, and their joint share: branch 3 at q = (0, 1/13, 1/3), ×6, 22 cm⁻¹, 2.9 km/s, 15 ps, 3.0%; branch 3 at q = (1/13, 0, 0), ×6, 22 cm⁻¹, 3.1 km/s, 11 ps, 2.6%; branch 3 at q = (0, 0, 1/3), ×2, 6 cm⁻¹, 2.2 km/s, 190 ps, 2.5%; branch 1 at q = (1/13, 0, 1/3), ×6, 11 cm⁻¹, 1.5 km/s, 40 ps, 2.2%; branch 3 at q = (0, 1/13, 2/3), ×6, 23 cm⁻¹, 2.4 km/s, 18 ps, 1.9%; branch 1 at q = (1/13, 0, 0), ×6, 12 cm⁻¹, 1.8 km/s, 21 ps, 1.8%; branch 3 at q = (1/13, 0, 1/3), ×6, 23 cm⁻¹, 2.7 km/s, 9.5 ps, 1.6%; branch 2 at q = (1/13, 0, 1/3), ×6, 12 cm⁻¹, 1.6 km/s, 24 ps, 1.5%. The modes nearest Γ also stand for the longer waves that the mesh misses, so their shares, and those of the lowest frequencies, depend on the mesh. The four-phonon rates are sampled at random, so the lifetime and share of a mode that is scattered mostly that way can be far off.", "It would be 18% higher without four-phonon scattering, the same with one isotope of each element, and 2% lower by relaxation times, which treat every collision as resisting the flow. Tunnelling between modes gives 19% of it, or 0.14 W/(m K), which is left out of the shares of the heat above. Our own correction for the longest sound waves, which phono3py's mesh samples poorly, gives 5% of the conductivity. In grains of 100 nm, whose walls scatter every phonon, it is 0.65 W/(m K), or 88% as much. That includes 0.14 W/(m K) of tunnelling, which was calculated again with the walls' scattering added to the modes' widths. Of the heat in those grains, tunnelling aside, half is carried below 35 cm⁻¹ and nine tenths below 80, and the lowest three branches carry 61%. Tunnelling isn't calculated again for the mean values without four-phonon scattering and with one isotope of each element, but is held at 0.14 W/(m K).", "By the fitted force constants, the lowest optical mode at Γ is 28 cm⁻¹, moving the atoms mostly perpendicular to c, with 66% of its kinetic energy on Bi and 34% on Te (28% on Te1); and the lowest mode of the waves that double the cell, at q = (0, 0, 3/2), is 13 cm⁻¹, moving the atoms mostly perpendicular to c, with 50% of its kinetic energy on Bi and 48% on Te (24% on Te1 and 24% on Te2). Under 40 cm⁻¹ the fit can be off by tens of cm⁻¹, and can hide a weak instability. A mode can be low because its atoms are heavy, so these shares needn't show which atom is held most loosely.", "At 600 K its phonons are strongly damped. Heat then also shifts their frequencies, which is left out, and can change the value by a third or more.", "A separate calculation of its harmonic spectrum, by frozen waves, found no imaginary mode at its own wavevectors."]}, "run_times": {"this_property": ["Drawing of randomly displaced supercells: 1 s on 4 vCPUs (Intel Xeon).", "r²SCAN+rVV10 single point, 110 runs: from 8 s (28 atoms, 2×2×2 k-mesh) to 26 s (35 atoms, 24 k-points) on 16 vCPUs (AMD EPYC), summing to 23 min.", "r²SCAN+rVV10 single point, 8 runs (35 atoms, 4 k-points): 21 to 25 s each on 4 vCPUs (AMD EPYC), summing to 3.1 min.", "r²SCAN DFPT permittivity and Born charges with their ground state (7 atoms, 98 k-points, 392-point k-mesh for the density and further k-points of its own for the field's response): 47 s on 16 vCPUs (AMD EPYC).", "phono3py and FourPhonon, phonon Boltzmann transport with three-phonon scattering and randomly sampled four-phonon processes, after a fit of force constants to given forces (7 atoms, 1,521 three-phonon q-points): 3.8 min on 16 vCPUs (AMD EPYC).", "Together these used 7.6 vCPU-hours."]}}